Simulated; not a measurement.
{"series": "Cu between the atoms in different crystals, at a charge of +2, as a scatterer of heat", "what_changes": "the host, in order of its own conductivity", "about": "These values are gathered from the members' own records, and the series may have further members that aren't given here. A pair of members is compared in the methods that have both. The methods disagree on it if two put it in opposite orders, each by more than any stated margin, and it's otherwise too close to tell if one is within that margin. Signs are counted likewise. A percentage is null where the mean size is within the margin. Agreement between methods doesn't show that they're right.", "quantities": [{"quantity": "the thermal resistivity that 1e20 defects per cm³ add at 300 K, in m K/kW", "methods_and_checks": ["Each value is from VASP's force constants in that method, our T-matrix for one defect, and phono3py's Boltzmann equation, with our own sum over the three lowest branches. HSE06 and PBEsol take part of their force constants from r²SCAN, so the three aren't independent. Scattering by free carriers is left out, and for dopants that give them the measured added resistivity is typically four times r²SCAN's. For other impurities r²SCAN's is typically off by a factor of 1.6, either way. Both missed our pass mark of 1.5. Defects nearly always lower the conductivity, so the tally of signs says little here."], "members": [{"member": "Al2O3", "r²SCAN": 17.9, "HSE06": 11.3, "PBEsol": 12.4}, {"member": "ZnO", "r²SCAN": 37.5}, {"member": "SnO2", "r²SCAN": 12.3, "HSE06": 12.4, "PBEsol": 15.0}, {"member": "MgO", "note": "It's rough in HSE06 and PBEsol, for a reason that its own record gives.", "r²SCAN": 17.2, "HSE06": 18.2, "PBEsol": 17.7}], "agreement": {"all methods": {"on_each_member's_sign": {"agree": 3, "disagree": 0}, "on_each_pair's_order": {"agree": 1, "disagree": 2}}, "HSE06 against r²SCAN": {"on_each_member's_sign": {"agree": 3, "disagree": 0}, "on_each_pair's_order": {"agree": 1, "disagree": 2}, "mean_difference": -1.83, "mean_absolute_difference_as_percent_of_the_mean_size": 16.2, "mean_absolute_difference_in_changes_between_members_as_percent_of_their_mean_size": 135.7}, "PBEsol against r²SCAN": {"on_each_member's_sign": {"agree": 3, "disagree": 0}, "on_each_pair's_order": {"agree": 1, "disagree": 2}, "mean_difference": -0.767, "mean_absolute_difference_as_percent_of_the_mean_size": 18.4, "mean_absolute_difference_in_changes_between_members_as_percent_of_their_mean_size": 146.4}}}, {"quantity": "the fall in the conductivity, as a mean over directions, at 300 K with 1e20 defects per cm³, in per cent", "methods_and_checks": ["Each value is from VASP's force constants in that method, our T-matrix for one defect, and phono3py's Boltzmann equation, with our own sum over the three lowest branches. HSE06 and PBEsol take part of their force constants from r²SCAN, so the three aren't independent. Scattering by free carriers is left out, and for dopants that give them the measured added resistivity is typically four times r²SCAN's. For other impurities r²SCAN's is typically off by a factor of 1.6, either way. Both missed our pass mark of 1.5. Defects nearly always lower the conductivity, so the tally of signs says little here."], "members": [{"member": "Al2O3", "r²SCAN": 41.0, "HSE06": 29.3, "PBEsol": 30.8}, {"member": "ZnO", "r²SCAN": 63.1}, {"member": "SnO2", "r²SCAN": 36.7, "HSE06": 37.3, "PBEsol": 36.7}, {"member": "MgO", "note": "It's rough in HSE06 and PBEsol, for a reason that its own record gives.", "r²SCAN": 46.3, "HSE06": 48.3, "PBEsol": 47.3}], "agreement": {"margin": 1.0, "all methods": {"on_each_member's_sign": {"agree": 3, "disagree": 0}, "on_each_pair's_order": {"agree": 2, "disagree": 1}}, "HSE06 against r²SCAN": {"on_each_member's_sign": {"agree": 3, "disagree": 0}, "on_each_pair's_order": {"agree": 2, "disagree": 1}, "mean_difference": -3.03, "mean_absolute_difference_as_percent_of_the_mean_size": 11.5, "mean_absolute_difference_in_changes_between_members_as_percent_of_their_mean_size": 142.7}, "PBEsol against r²SCAN": {"on_each_member's_sign": {"agree": 3, "disagree": 0}, "on_each_pair's_order": {"agree": 2, "disagree": 1}, "mean_difference": -3.07, "mean_absolute_difference_as_percent_of_the_mean_size": 9.0, "mean_absolute_difference_in_changes_between_members_as_percent_of_their_mean_size": 116.7}}}]}